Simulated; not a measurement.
{"formula": "CsMnScSe3", "space_group": "Cmcm", "property": "relaxed structure and formation energy", "method": {"name": "r²SCAN+rVV10", "program": "dft"}, "notes": ["A learned potential took the relaxation's first steps, and DFT finished it. No distortion of lower symmetry was looked for, except any that an order of spins or orbitals brings, so the crystal may be unstable against one.", "The hull is built from a list of measured and predicted phases of these elements, in the same method. Most of those were relaxed by a learned potential and then loosely by DFT, which in a few left the potential's cell as it was.", "In our tests the cohesive energies of 22 transition metals missed by 0.4 eV per atom on average, and a compound carries its elements' errors in proportion.", "A label such as Se1 counts that element's sites, in the structure's order.", "Our list of phases has no other structure of this formula, so none was compared.", "Its gap is called direct or indirect in the zone of the magnetic cell, which is twice as large as the crystal's primitive cell and folds its bands.", "Without a U, the gap in r²SCAN+rVV10 of a compound with moments on an open d shell can be several times too narrow.", "r²SCAN+rVV10 can choose the wrong magnetic order, or give one to a crystal that really has none."], "structure": {"cell": {"a": 4.002, "b": 15.861, "c": 10.575}, "sites": [["Cs", "4c", 0, 0.2581, 0.25], ["Mn", "4c", 0, 0.5398, 0.25], ["Sc", "4a", 0, 0, 0], ["Se", "4c", 0, 0.9457, 0.25], ["Se", "8f", 0, 0.3855, 0.5465]], "relaxed_in": "r²SCAN+rVV10", "before_relaxation": {"source": "a calculated one, made by putting other elements into a structure from the Materials Project or the Crystallography Open Database and relaxing it with the learned potential PET-OMat", "space_group": "Cmcm", "cell": {"a": 4.093, "b": 16.226, "c": 10.639}, "sites": [["Cs", "4c", 0, 0.2564, 0.25], ["Mn", "4c", 0, 0.5366, 0.25], ["Sc", "4a", 0, 0, 0], ["Se", "4c", 0, 0.9448, 0.25], ["Se", "8f", 0, 0.3888, 0.5486]]}}, "values": {"formation_energy_eV_per_atom": -1.591, "energy_above_hull_meV_per_atom": 10, "cohesive_energy_eV_per_atom": 4.35, "band_gap_eV": 1.74, "gap_is_direct": true, "least_direct_gap_eV": 1.74, "density_g_per_cm3": 4.65, "volume_Å3_per_atom": 27.97, "magnetic_order": "antiferromagnetic", "kind_of_order_is_decided_in_this_method": true, "net_moment_μB_per_formula_unit": 0.0, "dimensions_of_bonding": 3, "is_polar": false, "nearest_neighbours_Å": {"Mn–Se": 2.46, "Sc–Se": 2.75, "Cs–Se": 3.59}, "neighbours": {"Cs": "8 Se (2 at 3.59, 4 at 3.72 and 2 at 3.73 Å)", "Mn": "4 Se (2 at 2.46 and 2 at 2.50 Å) and 4 Sc at 3.38 Å [MnSe₄ tetrahedron, angles 107 to 122°]", "Sc": "6 Se (4 at 2.75 and 2 at 2.78 Å) and 4 Mn at 3.38 Å [ScSe₆ octahedron, angles 86 to 94°]", "Se1": "2 Mn at 2.50 Å (107° apart), 2 Sc at 2.78 Å and 2 Cs at 3.59 Å", "Se2": "1 Mn at 2.46 Å, 2 Sc at 2.75 Å and 3 Cs (2 at 3.72 and 1 at 3.73 Å)"}, "shortest_distances_of_other_pairs_Å": {"Cs–Mn": 4.0}, "lowest_mixture_of_other_formulas": [{"formula": "Cs2Mn3Se4", "space_group": "Ibam", "share_of_atoms": 0.5, "formation_energy_eV_per_atom": -1.233, "structure_is_from": "the Materials Project"}, {"formula": "CsSc3Se5", "space_group": "Pnma", "share_of_atoms": 0.5, "formation_energy_eV_per_atom": -1.97, "structure_is_by_analogy": true}], "energy_above_that_mixture_meV_per_atom": 10}, "notes_on_the_results": {"notes": ["Through its 4 Se, Mn shares edges with 4 Sc, and corners with 2 Mn (Mn–Se–Mn 107°). Through its 6 Se, Sc shares edges with 4 Mn and 2 Sc, and corners with 2 Sc (Sc–Se–Sc 144°). That count leaves out Cs.", "The formation energy is relative to bcc Cs, antiferromagnetic δ-Mn (lower in r²SCAN+rVV10 than its usual form), hcp Sc (ferromagnetic in r²SCAN+rVV10, unlike the real metal; the moments lower that metal by about 40 meV per Sc atom) and trigonal Se.", "The relaxed crystal is itself among the listed phases, one from OQMD."], "on_the_method": {"known_error": "On compounds with a large volume per atom in our tests, it missed measured formation enthalpies by 0.06 eV per atom and volumes by 1.7% on average. Its competing phases and elements may have used any of our builds. Put on one zero, their energies agreed within 0.13 meV per atom in nine of ten, but about one magnetic run in fifty ended in another state."}}, "run_times": {"relaxation_and_ground_state": ["r²SCAN+rVV10 single point (12 atoms, 48 k-points, spin-polarised): 34 s on 4 vCPUs (Intel Xeon).", "r²SCAN+rVV10 single point, 14 runs (spin-polarised): from 9 s (12 atoms, 81 k-points, light settings) to 67 s (24 atoms, 60 k-points) on 16 vCPUs (Intel Xeon), summing to 5.5 min.", "r²SCAN+rVV10 relaxation, 2 runs (spin-polarised, 5 steps): 17 s (12 atoms, 81 k-points) and 36 s (24 atoms, 16 k-points) on 16 vCPUs (Intel Xeon).", "r²SCAN+rVV10 single point with band energies, 2 runs (24 atoms, 60 k-points, spin-polarised): 1.9 min (bands at 31 k-points) and 2.2 min (bands at 69 k-points) on 16 vCPUs (Intel Xeon).", "Together these used 2.8 vCPU-hours."]}}